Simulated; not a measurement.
{"formula": "Fr2LiYbBr6", "space_group": "Fm-3m", "property": "effective masses", "method": {"name": "r²SCAN+rVV10 without spin–orbit coupling or phonons, as the bare bands' conductivity masses, averaged over each edge's carriers at 300 K", "program": "The DFT code and BoltzTraP2 26.3.1", "known_error": "We have no test on magnets or on bands as narrow as its electrons', whose masses depend strongly on the functional, and whose real carriers often hop as small polarons."}, "notes": ["The distance to the next band is the least at one k-point, among the states within 0.1 eV of the edge.", "The masses are averaged over magnetic domains.", "Spin–orbit coupling on its heavy atoms can change the masses markedly.", "The moments are held in their order, which a real crystal may have lost at 300 K. Another order, even of nearly the same energy, can halve or double a heavy mass.", "The remaining notes are on the crystal's structure and ground state.", "Nearly all the compounds of Fr from which the hull is built are copies of like elements' compounds, so a missing competing phase is likelier than usual.", "r²SCAN binds trivalent Yb too weakly, by about 0.6 eV for each Yb atom beyond its usual error, and divalent YbCl₂ by 0.4, in our tests against measurement. It also puts Yb's filled 4f levels too high, which narrows the gap of a compound of divalent Yb or closes it.", "Beside the open 4f shell of trivalent Ce, Eu or Yb, the gap in r²SCAN+rVV10 usually opens at the 4f levels, and was 4 to 8 times too narrow in our tests on five oxides.", "r²SCAN+rVV10 can choose the wrong magnetic order, or give one to a crystal that really has none."], "caution": "Some of these results are doubtful; see the notes after them.", "values": {"electron_mass_mₑ": 19, "electron_density_of_states_mass_mₑ": 7.9, "effective_density_of_conduction_states_at_300_K_per_cm3": 5.6e+20, "distance_to_the_next_conduction_band_of_its_spin_eV": 4.83, "hole_mass_mₑ": 1.8, "hole_density_of_states_mass_mₑ": 5.4, "effective_density_of_valence_states_at_300_K_per_cm3": 3.2e+20, "distance_to_the_next_valence_band_of_its_spin_eV": 0.0}, "structure": {"cell": {"a": 10.967}, "sites": [["Fr", "8c", 0.25, 0.25, 0.25], ["Li", "4a", 0, 0, 0], ["Yb", "4b", 0.5, 0.5, 0.5], ["Br", "24e", 0.2493, 0, 0]], "relaxed_in": "r²SCAN+rVV10", "starting_structure": "a guess, made by putting other elements into another crystal's structure, with its cell estimated from like compounds, by learned potentials and a fit to DFT's volumes"}, "ground_state": {"method": "r²SCAN+rVV10", "program": "dft", "energy_above_hull_meV_per_atom": 0, "magnetic_order": "antiferromagnetic"}, "notes_on_the_results": {"notes": ["HSE06 leaves no gap, so the real crystal may be a semimetal without these band edges.", "The magnetic cell is twice as large as the crystal's primitive cell. That folds the bands, so the next band can be the same one, brought from another wavevector.", "The remaining notes are on the crystal's structure and ground state.", "One compound that might be among its lowest competing phases, Fr₃YbBr₆ (structure by analogy, space group C2/c, with 40 atoms in its primitive cell), went uncalculated, so the energy above the hull may be too low.", "A distortion to a lower symmetry strains the crystal by up to 0.8%, which is averaged out in the structure that is given."]}, "run_times": {"this_property": ["r²SCAN+rVV10 single point with band energies, 6 runs (20 atoms, 64 k-points, spin-polarised): from 32 s (bands at 16 k-points) to 15 min (bands at 258 k-points) on 16 vCPUs, summing to 32 min.", "BoltzTraP2, band interpolation and Boltzmann transport (20 atoms, 26 bands, 400 irreducible k-points): 12 s on 4 vCPUs (Intel Xeon).", "Together these used 8.7 vCPU-hours."]}}